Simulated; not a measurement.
{"formula": "Zn3N2", "space_group": "Ia-3", "property": "lattice thermal conductivity", "of": {"temperature_K": 600}, "method": {"name": "the phonons' Boltzmann equation with three-phonon, four-phonon and isotope scattering, and wave-like tunnelling between branches, on forces from r²SCAN", "program": "Our DFT code, phono3py 4.13 and FourPhonon 1.3, with our own scripts for the force constants", "known_error": "In our tests near 300 K, some in PBEsol, crystals that were too anharmonic for this method or had imaginary modes came out at 0.3 to 4 times the measured value."}, "notes": ["Wavevectors q are in the reciprocal axes of the conventional cell."], "caution": "Some of these results are doubtful; see the notes after them.", "values": {"conductivity_W_per_m_K": null}, "structure": {"cell": {"a": 9.716}, "sites": [["Zn", "48e", 0.0997, 0.1484, 0.6234], ["N", "8a", 0, 0, 0], ["N", "24d", 0.2706, 0, 0.25]], "relaxed_in": "r²SCAN", "starting_structure": "a calculated one from the Materials Project"}, "ground_state": {"method": "r²SCAN", "program": "our DFT code", "energy_above_hull_meV_per_atom": 0, "magnetic_order": "none"}, "notes_on_the_results": {"notes": ["The conductivity isn't settled, since at 600 K the calculated widths of its phonons are on average 10.4% of their frequencies, and we trust this perturbation theory only up to 8%. The fitted force constants give no imaginary phonon.", "The solution itself came to 1.66 W/(m K), as a mean over directions. That and the figures below may be far off, and count as no values. In our tests, crystals that were too anharmonic mostly came out at 0.4 to 0.9 times their measured conductivities, but CuI at 4 times. The force constants were fitted to the forces in 36 randomly displaced supercells, without the long-range forces of Born charges, for which the crystal's gap in r²SCAN is too narrow.", "The heat capacity is 3.43 MJ/(m³ K). In displacements as large as classical thermal motion's, the cubic forces are 30% of the harmonic ones. The strongest bonds set that figure, which says little of a loosely held atom. Over all the modes, most of which carry little heat, the phonons' widths are on average 10.4% of their frequencies. Four-phonon collisions make 22% of the scattering of those that carry the heat.", "Half of the heat is carried by phonons below 48 cm⁻¹, and nine tenths below 159, in a spectrum that reaches 582 and whose widest gap runs from 275 to 356. Half is carried by free paths of over 11 nm, in modes that hold 0.25% of the heat capacity. Half is carried by phonons that are faster than 2.7 km/s, and half by those that live longer than 3.2 ps. These medians follow whichever modes still carry the heat, so more scattering can raise them.", "By frequency, 53% of the heat is carried below 50 cm⁻¹, and from there, in steps of 25 cm⁻¹, the shares are 18, 9, 4, 4, 4, 1 and 1%, with 5% above 225. By branch, counted from the lowest at each wavevector, the first 6 carry 41, 19, 11, 4, 0 and 0%, and the other 114 together 24%.", "These are the 8 modes with the largest shares of the heat on this mesh of 125 wavevectors, each with its number of equivalent wavevectors, its frequency, speed and lifetime, and their joint share: branch 1 at q = (1/5, 1/5, 0), ×12, 27 cm⁻¹, 2.8 km/s, 24 ps, 33.1%; branch 3 at q = (1/5, 1/5, 0), ×12, 57 cm⁻¹, 5.4 km/s, 2.1 ps, 11.1%; branch 2 at q = (1/5, 1/5, 0), ×12, 32 cm⁻¹, 3.0 km/s, 5.5 ps, 9.0%; branch 2 at q = (2/5, 1/5, 1/5), ×24, 48 cm⁻¹, 2.6 km/s, 3.7 ps, 6.8%; branch 1 at q = (2/5, 2/5, 0), ×12, 53 cm⁻¹, 2.5 km/s, 4.5 ps, 3.5%; branch 4 at q = (2/5, 0, 0), ×6, 76 cm⁻¹, 4.7 km/s, 2.0 ps, 3.2%; branch 1 at q = (2/5, 1/5, 1/5), ×24, 48 cm⁻¹, 2.2 km/s, 1.6 ps, 2.2%; branch 15 at q = (2/5, 1/5, 1/5), ×24, 95 cm⁻¹, 2.7 km/s, 0.92 ps, 1.7%. The modes nearest Γ also stand for the longer waves that the mesh misses, so their shares, and those of the lowest frequencies, depend on the mesh. The four-phonon rates are sampled at random, so the lifetime and share of a mode that is scattered mostly that way can be far off.", "It would be 17% higher without four-phonon scattering, the same with one isotope of each element, and the same by relaxation times. Tunnelling between modes gives 47% of it, or 0.78 W/(m K), which is left out of the shares of the heat above. Our own correction for the longest sound waves, which phono3py's mesh samples poorly, gives 13% of the conductivity. In grains of 100 nm, whose walls scatter every phonon, it is 1.47 W/(m K), or 89% as much. Of the heat in those grains, tunnelling aside, half is carried below 57 cm⁻¹ and nine tenths below 167, and the lowest three branches carry 64%. Tunnelling isn't calculated again for the mean values without four-phonon scattering, with one isotope of each element and in grains, but is held at 0.78 W/(m K).", "By the fitted force constants, the lowest optical mode at Γ is 84 cm⁻¹, with 96% of its kinetic energy on Zn; and the lowest mode of the waves that double the cell, at H, is 57 cm⁻¹, with 100% of its kinetic energy on Zn.", "At 600 K its phonons are strongly damped. Heat then also shifts their frequencies, which is left out, and can change the value by a third or more.", "A separate calculation of its harmonic spectrum, by frozen waves, found no imaginary mode at its own wavevectors.", "The remaining notes are on the crystal's structure and ground state.", "Only estimates put some other structures of this formula higher, so one may still be lower. They rest partly on a stored DFT result in ABINIT's r²SCAN, shifted by a fit to the scale of our DFT code's r²SCAN, and partly on a structure that a learned potential relaxed, and DFT didn't.", "In r²SCAN, a gap as narrow as this crystal's is often half the real one, or less."]}, "run_times": {"this_property": ["Drawing of randomly displaced supercells: 3 s on 4 vCPUs (Intel Xeon).", "Our DFT code, r²SCAN single point, 40 runs: from 40 s (120 atoms, 12 k-points) to 3.4 min (200 atoms, 16 k-points) on 16 vCPUs (AMD EPYC), summing to 74 min.", "phono3py and FourPhonon, phonon Boltzmann transport with three-phonon scattering and randomly sampled four-phonon processes, after a fit of force constants to given forces (40 atoms, 125 three-phonon q-points): 2.4 min on 16 vCPUs (Intel Xeon).", "Together these used 20 vCPU-hours."]}}